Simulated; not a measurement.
{"formula": "UHBr2", "space_group": "P6_3/mmc", "property": "magnetic ground state among collinear orders", "method": {"name": "r²SCAN+rVV10", "program": "dft", "known_error": "On compounds of Ce, Yb and the actinides in our tests, it told rightly whether a magnet has a net moment or is an antiferromagnet in 29 of 41, and gave moments to 30 of 43 that have no magnetic order. Its competing phases and elements may have used any of our builds. Put on one zero, their energies agreed within 0.13 meV per atom in nine of ten, but about one magnetic run in fifty ended in another state."}, "notes": ["The moments are spins alone, and a site's is that within a sphere whose radius is about 0.4 of its atom's shortest bond.", "The values with spin–orbit coupling rest on a further run, with no atom moved and the spins started along c. All the others leave it out. A small change in an actinide's spin doesn't show that the coupling matters little.", "A partly filled 5f shell has several states in r²SCAN, and a calculation can end in one that is up to 0.1 eV per atom above the lowest, with another gap and another ranking of the magnetic orders.", "The moments on uranium are the spins alone, without the orbital moment, which opposes the spin and is usually as large or larger. The real moments on uranium, and their order, may be quite different, or they may vanish.", "The fillings of the 5f orbitals in these states weren't compared, so some of the difference between them may not be a coupling of the spins.", "r²SCAN puts the filled 5f levels of uranium too high and the empty ones too low, so the real gap may be much wider than r²SCAN's, as it was by 1.5 to 2 eV in our tests of three dioxides.", "With spin–orbit coupling a gap in r²SCAN+rVV10 is usually too narrow, so it needn't be nearer the real one than the gap without."], "caution": "Some of these results are doubtful; see the notes after them.", "structure": {"cell": {"a": 3.97, "c": 14.036}, "sites": [["U", "2b", 0, 0, 0.25], ["H", "2c", "1/3", "2/3", 0.25], ["Br", "4f", "1/3", "2/3", 0.6102]], "relaxed_in": "r²SCAN+rVV10", "starting_structure": "a calculated one, made by putting other elements into a structure from the Materials Project or the Crystallography Open Database and relaxing it with the learned potential PET-OMat"}, "values": {"magnetic_order": "antiferromagnetic", "kind_of_order_is_decided_in_this_method": true, "net_moment_μB_per_formula_unit": 0.0, "site_moments_μB": {"U": [2.3, -2.3]}, "with_spin_orbit": {"sizes_of_spin_moments_μB": {"U": 2.18}}, "without_it_on_the_same_k_points": {"sizes_of_spin_moments_μB": {"U": 2.3}}, "list_of_orders": [{"order": "the ground state's order (spins opposed in 2/3 of the U–U pairs at 3.98 Å, 1/3 at 6.89 Å and all at 7.02 Å)", "energy_meV_per_magnetic_atom": -29}, {"order": "spins opposed in 2/3 of the U–U pairs at 3.98 Å, 1/3 at 6.89 Å and none at 7.02 Å", "energy_meV_per_magnetic_atom": -29}, {"order": "spins opposed in 2/3 of the U–U pairs at 3.98 Å, 2/3 at 6.89 Å and all at 7.02 Å", "energy_meV_per_magnetic_atom": -27}, {"order": "spins opposed in 2/3 of the U–U pairs at 3.98 Å, 2/3 at 6.89 Å and half at 7.02 Å", "energy_meV_per_magnetic_atom": -27}, {"order": "parallel spins", "energy_meV_per_magnetic_atom": 0}]}, "ground_state": {"method": "r²SCAN+rVV10", "program": "dft", "energy_above_hull_meV_per_atom": 0}, "notes_on_the_results": {"notes": ["By their coarse meshes of k-points, the list's energies can be several meV off.", "Spins are opposed in 2/3 of the U–U pairs at 3.97 Å.", "This is the lowest state found from 14 collinear starts. The list's distances and energies, per U, are from rougher runs with fewer k-points, on the structure relaxed from parallel spins. With the two compared states relaxed and with the full k-points, this state lies 29 meV per U below parallel spins. The list leaves out further states, from −27 up."]}}